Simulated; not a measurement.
{"material": "amorphous SiO₂/largely crystalline HfO₂ with an oxide layer of 50% Be and 50% Ti", "family": "dipole layers between amorphous silica and largely crystalline hafnia", "design": {"dopant": "Ti", "codopant": "Be", "share": 50}, "added_cations_1e14_per_cm2": {"Be": 3.63, "Ti": 3.63}, "method": "Learned potentials made this structure. NEP89 quenched the two films, and PET-MAD relaxed them, and then, with every mass set to 25 u, melted the middle of the stack at 5000 K, held it at 3200 K for 4.5 ps, cooled it to 1400 K in 9 ps and then to 100 K, and relaxed it. r²SCAN at 500 eV (PAW, Γ point, dipole correction) then relaxed it for up to 12 steps, towards 0.12 eV/Å. Atoms tagged 0 stayed where the potentials put them, and those tagged 2 moved as one body. The undoped stacks' and crystalline oxides' values were calculated beforehand in the DFT code, with the same PAW files. A threshold shift is the vacuum step of a blank, which is the same stack with a layer of HfO₂, less this stack's.", "check_against_measurements": "This method missed its check: for six elements, differences between mean shifts were 0.32 V off, where 0.25 was allowed and predicting no change gives 0.44. That supports a large change's direction, and not its size. The other quantities are unchecked. No measured shift was compared for Be. Measured with Ti alone, in other stacks: about +0.25 V for 1 nm of its oxide (Maeng et al., Applied Physics Letters 96, 082905, 2010).", "limits": "There is no silicon channel, gate metal or fixed charge, and the layer was put at the interface by hand. The potentials have no explicit long-range electrostatics. PET-MAD's energies favour large dipoles more than r²SCAN's do, so it probably exaggerates differences between layers. The slab's free faces can set its gap. The melt's height is fixed by an assumed volume for each oxide, which the added thickness mostly repeats.", "note": "This is one small glass. Its step scatters from glass to glass by 0.6 to 1.2 V, depending on the layer, so only the mean of many is a prediction. A state's shares are as the DFT code divides it among the atoms, and another division would give other shares.", "zero_of_the_shifts": "The blank only adds HfO₂ to HfO₂, which should shift nothing, yet its vacuum step lies 0.26 ± 0.05 V from that of the stack with no layer, for an unknown cause. So the zero of these shifts is unsure by about that much, and those from the blank were mostly more negative than the measured ones.", "threshold_shift_of_all_cells_V": {"mean": 0.081, "standard_error": 0.068, "cells": 128, "mean_from_the_stack_with_no_layer": 0.345}, "r2SCAN": {"vacuum_step_hafnia_less_silica_eV": -1.95, "slab_gap_eV": 3.195, "highest_filled_state_shares": {"O": 0.94, "Si": 0.0, "Hf": 0.04, "Ti": 0.01, "Be": 0.01}, "lowest_empty_state_shares": {"O": 0.2, "Si": 0.0, "Hf": 0.04, "Ti": 0.75, "Be": 0.01}, "threshold_shift_V": 0.655, "largest_force_left_eV_per_angstrom": 0.062, "dopants": {"Be": {"effective_coordination_number": 3.05, "oxygen_bond_angstrom": 1.576, "share_of_its_oxygens_on_Si": 0.46, "share_of_its_oxygens_on_Hf": 0.54}, "Ti": {"effective_coordination_number": 4.8, "oxygen_bond_angstrom": 1.897, "share_of_its_oxygens_on_Si": 0.33, "share_of_its_oxygens_on_Hf": 0.61}}, "Si_O_Si_bridges": 42, "oxygens_on_one_Si": 12, "O_O_bonds": 0}, "structure_from_the_learned_potentials": {"cell_angstrom": [10.5, 10.5, 28.0], "elements": "O O Si O O O O Si O O O Si O O O Si O Si Si O O O O O O O Si O Si Si O O O Si O O Si O Si O Si O O O O Si O O Si O Si O O O O Si O O Si O O Si Si O O Si Si O Si Si O O O O Hf O O O O O O O O O Hf Hf O Hf Hf O O Hf O Hf O O O Hf O Hf Hf O O O O O O Hf Hf O O O Hf Hf O O Hf O Hf O O Hf O O O Hf O O O O Hf Hf O Hf O O O Hf O O O O Hf Hf O Ti O Ti Be Be O O O Ti O O Ti O Be O O O O Be", "tags": "10001001100001100100101100100110101011111001100111110011100001001111001122121112221222121112211211212121222122111212121122221221111222112111212111111111111111111111", "positions_angstrom": [[5.411, 8.977, 10.429], [10.329, 9.98, 5.463], [3.38, 1.358, 6.166], [6.757, 5.049, 8.36], [0.565, 9.63, 10.069], [6.169, 8.656, 5.663], [4.841, 9.188, 7.845], [9.88, 6.742, 12.937], [4.32, 9.974, 16.857], [3.032, 5.545, 5.238], [8.821, 7.913, 5.539], [7.364, 7.682, 6.207], [7.902, 3.769, 6.391], [9.561, 6.868, 9.243], [2.541, 2.503, 10.103], [0.332, 0.782, 6.282], [10.494, 8.426, 7.572], [3.88, 2.199, 9.221], [10.331, 9.633, 8.661], [9.469, 2.91, 8.387], [8.625, 1.293, 10.801], [4.723, 3.605, 8.988], [3.816, 5.984, 12.636], [4.717, 0.869, 9.753], [10.488, 4.592, 6.683], [1.016, 7.548, 5.272], [9.007, 2.683, 9.979], [3.54, 8.05, 5.901], [9.413, 3.357, 6.827], [6.819, 6.748, 13.838], [8.842, 0.886, 13.557], [0.295, 0.471, 7.885], [10.418, 3.032, 10.767], [10.304, 8.426, 5.941], [0.291, 5.996, 14.06], [1.853, 0.997, 5.846], [1.838, 8.871, 10.71], [8.356, 6.628, 13.462], [1.46, 2.876, 11.289], [7.624, 7.746, 10.573], [6.596, 8.633, 11.431], [9.912, 2.078, 5.959], [6.963, 6.157, 5.903], [5.745, 5.151, 10.913], [0.875, 5.021, 9.223], [3.625, 4.202, 6.004], [1.872, 6.428, 7.404], [2.012, 9.361, 12.233], [8.348, 7.938, 9.153], [3.019, 9.3, 9.698], [6.164, 4.272, 9.651], [7.197, 9.948, 12.123], [3.558, 1.579, 7.773], [3.666, 2.724, 5.315], [4.21, 3.389, 13.077], [4.51, 9.773, 9.362], [6.538, 10.368, 15.658], [4.324, 0.111, 5.699], [2.386, 6.914, 5.92], [5.187, 4.408, 6.372], [7.48, 7.823, 7.806], [0.293, 6.272, 10.13], [4.714, 9.126, 6.244], [2.556, 3.998, 7.228], [1.519, 7.287, 10.461], [7.9, 0.932, 12.228], [3.109, 4.638, 13.087], [1.911, 4.245, 12.067], [6.7, 4.818, 6.749], [1.29, 4.928, 7.64], [7.53, 3.424, 10.085], [8.775, 9.514, 9.073], [6.404, 5.657, 22.697], [1.154, 8.411, 20.937], [4.455, 5.858, 18.625], [1.146, 5.683, 20.746], [10.028, 6.87, 19.082], [1.205, 9.234, 17.257], [8.498, 1.693, 16.739], [4.658, 8.412, 20.925], [4.657, 0.437, 20.74], [6.405, 0.406, 22.693], [7.962, 7.394, 17.62], [2.902, 5.658, 22.691], [9.907, 9.53, 21.234], [8.152, 1.694, 22.33], [2.959, 4.527, 19.158], [8.153, 6.942, 22.327], [1.036, 0.422, 18.55], [2.611, 1.615, 18.17], [6.259, 5.222, 13.793], [4.654, 1.695, 22.324], [4.653, 3.161, 20.935], [4.448, 0.636, 18.594], [8.189, 4.268, 17.199], [9.904, 8.095, 22.762], [4.712, 4.86, 16.83], [8.102, 0.854, 18.634], [6.402, 8.098, 22.749], [3.093, 8.349, 17.285], [4.654, 6.947, 22.319], [2.642, 6.969, 18.679], [6.402, 2.848, 22.758], [6.054, 2.78, 15.152], [1.15, 3.158, 20.934], [9.901, 5.653, 22.697], [8.16, 8.407, 20.937], [9.578, 0.51, 15.339], [9.899, 4.277, 21.227], [9.901, 2.846, 22.755], [4.901, 1.981, 17.194], [9.922, 4.36, 19.011], [8.322, 5.705, 18.648], [2.901, 4.279, 21.227], [9.772, 9.679, 19.017], [2.907, 8.097, 22.748], [9.972, 8.168, 17.566], [9.907, 0.405, 22.706], [6.28, 3.47, 17.211], [0.415, 6.316, 16.804], [2.902, 2.847, 22.754], [2.907, 9.53, 21.223], [8.16, 0.432, 20.749], [4.655, 5.682, 20.742], [0.518, 1.419, 16.664], [1.152, 1.694, 22.326], [2.908, 0.406, 22.691], [6.747, 2.246, 18.81], [3.196, 6.929, 15.984], [6.467, 9.993, 18.722], [6.542, 8.712, 16.783], [6.404, 4.279, 21.229], [8.15, 3.154, 20.934], [1.151, 6.944, 22.326], [9.947, 1.793, 18.864], [6.795, 2.112, 12.531], [8.151, 5.682, 20.745], [1.182, 5.474, 18.61], [6.466, 7.527, 15.181], [2.948, 9.772, 19.12], [1.15, 0.436, 20.745], [5.08, 7.652, 17.872], [6.411, 9.53, 21.224], [4.93, 0.952, 15.397], [4.022, 0.241, 13.773], [5.966, 3.441, 13.448], [2.768, 1.776, 15.387], [2.33, 0.827, 13.839], [3.671, 5.511, 15.75], [5.114, 6.11, 11.899], [1.604, 1.765, 12.466], [10.197, 8.291, 12.874], [1.293, 3.838, 17.185], [0.782, 4.997, 15.442], [0.831, 10.269, 14.391], [10.069, 3.685, 15.448], [9.871, 3.07, 17.297], [10.098, 5.908, 11.552], [0.799, 9.23, 13.17], [2.669, 4.728, 14.71], [6.339, 4.919, 18.949], [6.031, 7.471, 12.51], [8.897, 9.428, 16.334], [2.01, 2.247, 16.755]]}, "structure_after_r2SCAN": {"cell_angstrom": [10.5, 10.5, 28.0], "elements": "O O Si O O O O Si O O O Si O O O Si O Si Si O O O O O O O Si O Si Si O O O Si O O Si O Si O Si O O O O Si O O Si O Si O O O O Si O O Si O O Si Si O O Si Si O Si Si O O O O Hf O O O O O O O O O Hf Hf O Hf Hf O O Hf O Hf O O O Hf O Hf Hf O O O O O O Hf Hf O O O Hf Hf O O Hf O Hf O O Hf O O O Hf O O O O Hf Hf O Hf O O O Hf O O O O Hf Hf O Ti O Ti Be Be O O O Ti O O Ti O Be O O O O Be", "tags": "10001001100001100100101100100110101011111001100111110011100001001111001122121112221222121112211211212121222122111212121122221221111222112111212111111111111111111111", "positions_angstrom": [[5.454, 8.892, 10.364], [10.329, 9.98, 5.463], [3.38, 1.358, 6.166], [6.757, 5.049, 8.36], [0.615, 9.626, 10.046], [6.169, 8.656, 5.663], [4.841, 9.188, 7.845], [9.82, 6.49, 12.815], [4.455, 9.629, 16.529], [3.032, 5.545, 5.238], [8.821, 7.913, 5.539], [7.364, 7.682, 6.207], [7.902, 3.769, 6.391], [9.571, 6.751, 9.117], [2.512, 2.448, 10.016], [0.332, 0.782, 6.282], [10.494, 8.426, 7.572], [3.892, 2.178, 9.21], [10.331, 9.633, 8.661], [9.469, 2.91, 8.387], [8.59, 1.131, 10.591], [4.723, 3.605, 8.988], [3.715, 5.829, 12.404], [4.706, 0.831, 9.758], [10.488, 4.592, 6.683], [1.016, 7.548, 5.272], [8.979, 2.584, 9.917], [3.54, 8.05, 5.901], [9.413, 3.357, 6.827], [6.791, 6.483, 13.684], [8.864, 0.812, 13.314], [0.295, 0.471, 7.885], [10.365, 2.876, 10.744], [10.304, 8.426, 5.941], [0.353, 5.781, 13.836], [1.853, 0.997, 5.846], [1.828, 8.763, 10.655], [8.322, 6.226, 13.356], [1.411, 2.698, 11.197], [7.633, 7.555, 10.51], [6.612, 8.46, 11.349], [9.912, 2.078, 5.959], [6.963, 6.157, 5.903], [5.818, 5.008, 10.94], [0.901, 4.92, 9.211], [3.625, 4.202, 6.004], [1.872, 6.428, 7.404], [1.94, 9.144, 12.222], [8.381, 7.844, 9.12], [3.059, 9.207, 9.733], [6.186, 4.209, 9.616], [7.269, 9.746, 12.033], [3.558, 1.579, 7.773], [3.666, 2.724, 5.315], [4.2, 3.2, 12.723], [4.524, 9.735, 9.362], [6.628, 10.115, 15.345], [4.324, 0.111, 5.699], [2.386, 6.914, 5.92], [5.187, 4.408, 6.372], [7.48, 7.823, 7.806], [0.263, 6.164, 10.048], [4.714, 9.126, 6.244], [2.556, 3.998, 7.228], [1.454, 7.204, 10.403], [7.893, 0.759, 12.021], [3.103, 4.442, 12.864], [1.8, 4.049, 12.009], [6.7, 4.818, 6.749], [1.29, 4.928, 7.64], [7.521, 3.33, 10.034], [8.808, 9.418, 9.138], [6.485, 5.277, 22.332], [1.235, 8.031, 20.571], [4.554, 5.494, 18.27], [1.226, 5.303, 20.38], [10.1, 6.541, 18.753], [1.266, 8.885, 16.915], [8.463, 1.554, 16.425], [4.739, 8.033, 20.56], [4.737, 0.058, 20.375], [6.485, 0.027, 22.327], [8.044, 7.082, 17.277], [2.982, 5.278, 22.326], [9.987, 9.151, 20.869], [8.233, 1.314, 21.964], [3.044, 4.167, 18.794], [8.234, 6.563, 21.962], [1.12, 0.069, 18.202], [2.664, 1.268, 17.814], [6.093, 5.025, 13.676], [4.735, 1.316, 21.958], [4.733, 2.782, 20.569], [4.545, 0.333, 18.245], [8.269, 4.014, 16.84], [9.984, 7.716, 22.396], [4.846, 4.525, 16.493], [8.217, 0.411, 18.228], [6.482, 7.718, 22.383], [3.182, 8.015, 16.962], [4.734, 6.568, 21.953], [2.722, 6.61, 18.321], [6.482, 2.468, 22.393], [6.059, 2.484, 14.794], [1.23, 2.779, 20.568], [9.982, 5.274, 22.332], [8.241, 8.028, 20.571], [9.516, 0.325, 15.093], [9.98, 3.898, 20.862], [9.981, 2.466, 22.389], [4.917, 1.672, 16.822], [9.986, 4.024, 18.655], [8.376, 5.386, 18.297], [2.981, 3.899, 20.862], [9.91, 9.304, 18.748], [2.988, 7.717, 22.383], [10.02, 7.841, 17.276], [9.988, 0.025, 22.341], [6.406, 3.063, 16.866], [0.494, 5.991, 16.495], [2.982, 2.467, 22.389], [2.988, 9.15, 20.858], [8.24, 0.052, 20.384], [4.736, 5.303, 20.376], [0.522, 1.138, 16.341], [1.233, 1.314, 21.961], [2.989, 0.026, 22.325], [6.765, 1.766, 18.437], [3.374, 6.638, 15.647], [6.532, 9.592, 18.462], [6.577, 8.479, 16.566], [6.485, 3.899, 20.863], [8.231, 2.774, 20.569], [1.232, 6.565, 21.96], [9.984, 1.426, 18.515], [6.719, 1.872, 12.255], [8.232, 5.302, 20.38], [1.282, 5.136, 18.27], [6.498, 7.299, 14.998], [3.033, 9.442, 18.76], [1.23, 0.056, 20.38], [5.147, 7.321, 17.613], [6.491, 9.151, 20.858], [4.979, 0.641, 15.033], [4.063, -0.077, 13.421], [5.939, 3.251, 13.134], [2.795, 1.368, 15.077], [2.328, 0.418, 13.532], [3.832, 5.212, 15.442], [5.072, 5.984, 11.809], [1.608, 1.5, 12.277], [10.032, 8.064, 12.79], [1.354, 3.511, 16.858], [0.851, 4.675, 15.144], [0.724, 10.011, 14.231], [10.132, 3.375, 15.121], [9.92, 2.798, 17.0], [10.017, 5.722, 11.404], [0.663, 8.973, 13.073], [2.754, 4.434, 14.494], [6.429, 4.506, 18.612], [6.017, 7.295, 12.406], [8.829, 9.407, 16.432], [2.048, 1.9, 16.409]]}, "run_times": ["melt and quench of 2 cells with the learned potential PET-MAD, 64 runs (164 atoms): 2,217 to 6,527 s each on 4 vCPUs (AMD EPYC, Intel Xeon).", "r²SCAN relaxation, 128 runs (164 atoms): 104 to 839 s each on 16 vCPUs (AMD EPYC, Intel Xeon).", "HSE06 single point, 4 runs (164 atoms): 380 to 562 s each on 16 vCPUs (AMD EPYC)."]}